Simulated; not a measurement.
{"step": "O3* → O2* + O*", "covered_by": "CH2CHCH2*, 3 in the cell, or 2.8 a nm²", "face": "Rh(211)", "about": "Part of a network of reactions for the thermal atomic layer deposition of Rh on itself. The slab was cut from the crystal at rev-vdW-DF2's lattice (a = 3.811 Å), and is 8.4 Å thick, with its lowest 50% of atoms held. It has (111) terraces three atoms wide, between (100) steps. In rev-vdW-DF2's tests of this slab with Cl, CO and an adatom, a finer k-mesh than the energies' moved an energy of adsorption by up to 0.02 eV (1.3%), a wider cell (where the site was the same) by 0.006 eV (0.4%), and more held layers by 0.03 eV (1.7%), where the percentages are of those energies' mean size. The clean slab has no moment in rev-vdW-DF2, but r²SCAN+rVV10 has a magnetic state that is 2 meV an atom lower, which isn't used.", "method": "Plane-wave PAW DFT in our DFT code. rev-vdW-DF2 made the structures and vibrations, from starts that learned potentials proposed, and r²SCAN+rVV10, optB88-vdW and RPBE are single points on those structures. optB88-vdW is close kin to rev-vdW-DF2, so their agreement shows little. RPBE has no dispersion, so it binds large fragments too weakly, to the slab and to each other. A star marks what is adsorbed. Energies are electronic, with no zero-point energy unless they say so. PET-MAD ran with D3 dispersion. The slab is Rh72, with its lowest 36 atoms held, in a cell of 1.07 nm² by 25 Å, with a dipole correction. Its k-mesh is 2×2 shifted for structures and 3×3 for energies, which are extrapolated from a Gaussian smearing of 0.2 eV. Each energy had a search for lower electronic states. rev-vdW-DF2's also tested for a magnet, and the other methods have spin only where it found one. In a bond or a structure the slab's atoms are marked (s) and the layer's (l), and z is from the slab's highest atom under the layer alone. Atoms count as bonded within 1.22 times the sum of their covalent radii plus 0.1 Å, and hollows of different stacking aren't told apart. Wavenumbers are with the slab held still, so by the reduced mass the stretch of a bond to one of its atoms is too low, by up to about half where that atom is much the lighter. The layer is held still too, so the stretch of a heavy atom's bond to one of its light atoms can be several times too low. The layer's copies are spectators, and whatever the equation names is added to them. Every structure has that same count, which stay whole on the slab but are arranged anew, and its energy is taken against the layer alone, as its own search arranged it, which needn't be the lowest way. What is added can squeeze the spectators into the rest of a small cell, which can cost more than on a wide face at this coverage. Only a metal atom that is added, bare or in a complex, may bond to spectators, and not if one of its ligands is their like. Any other bond to one counts as another species, and so as another step. Whether such a layer would form, or last at a process's temperature, isn't tested here. Each reactant and product is at its lowest found, in a cell of its own with the whole layer. But O3* was sought by landing the free molecule, so a lower form may lie behind a barrier. A path may pass through such a form, and the values still count from the given one.", "the_layer_alone_in_rev-vdW-DF2": {"copies_by_their_bonds": {"C to 1 Rh (×3)": 3}}, "search": "The learned potential PET-MAD began 18 scans and 40 guesses with the bonds half made, tried tops in 64 further arrangements of the spectators, and refined the lowest. DFT tried 3 of its lowest paths, and a lower one may exist. Moves between sites, of the spectators too, are taken to be faster than the step.", "known_errors": ["Against 15 barriers of small molecules on Ru, Rh, Ir and NiAl, derived from measurements (three are those of functionals that match molecular beams, one of them RPBE), the mean absolute error was 0.41 eV (46% of the mean size) in rev-vdW-DF2, 0.50 (55%) in r²SCAN+rVV10, 0.35 (39%) in optB88-vdW and 0.16 (18%) in RPBE. On average rev-vdW-DF2 put the 7 from the gas 0.56 eV (77%) too low, the 5 splittings on the surface 0.29 eV (31%) too low and the 3 recombinations 0.28 eV (22%) too high. In rev-vdW-DF2, 29 differences between them of over 0.2 eV (0.87 on average) were 58% off, and 86% had the right sign. So rev-vdW-DF2 missed our pass mark (0.2 eV and 25%, with differences under 50% off and 85% right in sign). RPBE met it. Trends between faces are barely tested. No measured case had a halogen, a precursor or a large ligand, or was on Mo or a silicide.", "That check is of clean faces. Among spectators only two values were checked, water's binding among O on Ru and CO's barrier to burning among O on Rh (with 0.44 of a layer, against the measured 0.5), and the mean absolute error was 0.18 eV (20% of the mean size) in rev-vdW-DF2, 0.33 (37%) in r²SCAN+rVV10, 0.18 (21%) in optB88-vdW and 0.27 (30%) in RPBE. These are too few for a pass.", "A lower arrangement may exist. A fragment that is no step's reactant has seldom had such a start.", "Of 161 random states and tops on covered faces, a search twice as long from another seed found one lower by over 0.1 eV for 29 (18%), by 1.12 eV at most, and only a higher one for 25. It found one for 1 of the 2 that had none.", "In 14 random cases with no spin in the narrower cells, VASP's r²SCAN+rVV10 gave the saddles' heights over their two ends within 0.008 eV of this program's on average (1.0% of their mean size), and 0.04 eV at worst."], "outcome": "On the lowest proposed path DFT found no saddle, and its start relaxed straight to the products. The top is no stationary point: DFT relaxed it with its reacting coordinates held where PET-MAD's path was highest, and with springs on any other bond within the adsorbate that was about to part.", "top_above_the_reactants_eV": {"covered": {"r²SCAN+rVV10": -0.04, "RPBE": 0.07}}, "top_above_the_free_molecule_eV": {"covered": {"r²SCAN+rVV10": -3.16, "optB88-vdW": -2.93, "RPBE": -1.56, "signs": "agree"}}, "top_above_the_products_eV": {"covered": {"r²SCAN+rVV10": 2.55, "optB88-vdW": 2.48, "RPBE": 2.31}}, "reaction_energy_eV": {"covered": {"rev-vdW-DF2": -2.52, "r²SCAN+rVV10": -2.59, "optB88-vdW": -2.53, "RPBE": -2.24, "range": "0.35 eV, 14% of their mean size (0.07 eV without RPBE)", "signs": "agree"}, "clean": {"rev-vdW-DF2": -2.81, "r²SCAN+rVV10": -2.96, "optB88-vdW": -2.83, "RPBE": -2.73}}, "entrance": "PET-MAD pressed the molecule through the layer onto the slab and lifted it off in several ways, and DFT relaxed only the highest point of the lowest one or two, with the height of its centre held and springs that keep its bonds from stretching far, which can raise it. A point whose layer then moved by over 0.8 Å is passed over, so the easiest way in may be lower. It lay 5.1 Å from the slab, and at -0.49 eV against the free molecule in rev-vdW-DF2. So no clear barrier over the gas was seen, but the potential may hide one further in. The layer moved by up to 0.8 Å in that relaxation, so a point further in may lie higher.", "rates": {"about": "By transition-state theory, at kT/h over the highest in free energy of the top and the two sides, with no tunnelling, diffusion or count of equivalent paths. Where two fragments meet, a constant is per site, and is to be multiplied by both coverages. The adsorbate's atoms vibrate harmonically on a rigid slab, with imaginary modes and those under 50 cm⁻¹ raised to that, which understates the entropy of what is loosely bound. They leave out the layer's own vibrations and the entropy of its arrangements.", "°C": [200, 300, 400], "forward": {"rev-vdW-DF2_zero_point_change_to_the_top_eV": -0.02, "rev-vdW-DF2_prefactor_over_the_top_at_300_°C_per_s": "5.1e+12", "log10_rate_constant_per_s": {"rev-vdW-DF2": [13.0, 13.1, 13.1], "r²SCAN+rVV10": [13.0, 13.1, 13.1], "optB88-vdW": [13.0, 13.1, 13.1], "RPBE": [12.2, 12.3, 12.4], "range": [0.8, 0.8, 0.7], "range_without_RPBE": [0.0, 0.0, 0.0]}}, "backward": {"rev-vdW-DF2_zero_point_change_to_the_top_eV": -0.04, "rev-vdW-DF2_prefactor_over_the_top_at_300_°C_per_s": "1.2e+13", "log10_rate_constant_per_s": {"rev-vdW-DF2": [-13.3, -8.5, -5.2], "r²SCAN+rVV10": [-14.1, -9.2, -5.7], "optB88-vdW": [-13.5, -8.7, -5.3], "RPBE": [-11.1, -6.9, -3.9], "range": [3.0, 2.3, 1.8], "range_without_RPBE": [0.8, 0.7, 0.5]}}, "from_the_gas": {"about": "Of an ideal gas that is trapped at every collision, and then either leaves or takes this step, on 15 sites a nm². It assumes a free way to where the path begins, which may be a ready hole in the layer, so the real chance may be orders of magnitude lower.", "collisions_per_site_and_s_at_10_Pa": [12000.0, 11000.0, 9800.0], "log10_chance_per_collision_if_the_way_in_is_free": {"rev-vdW-DF2": [0.0, 0.0, 0.0], "r²SCAN+rVV10": [0.0, 0.0, 0.0], "optB88-vdW": [0.0, 0.0, 0.0], "RPBE": [0.0, 0.0, 0.0], "range": [0.0, 0.0, 0.0], "range_without_RPBE": [0.0, 0.0, 0.0]}}}, "in_rev-vdW-DF2": {"apart": {"O3*": "O to 1 Rh (×2)", "O*": "O to 2 Rh", "O2*": "O to 1 Rh (×2)"}, "along_the_path": {"top": {"eV_against_the_top_on_the_structures_mesh": 0.0, "parting_O2–O3_Å": 1.54, "bonded": "O to 1 Rh (×3)"}, "after": {"eV_against_the_top_on_the_structures_mesh": -1.21, "parting_O2–O3_Å": 2.97, "bonded": "O to 1 Rh (×3)"}}, "at_the_top": {"bonds_to_the_slab_Å": {"O1–Rh(s)": [2.03], "O2–Rh(s)": [2.21], "O3–Rh(s)": [1.93]}, "own_bonds_Å": {"O1–O2": 1.42, "O2–O3": 1.54}, "bader_charge_e": -0.96, "bader_charges_e": {"O1": -0.39, "O2": -0.12, "O3": -0.46}, "work_function_eV": {"the_layer_alone": 4.25, "with_it": 4.65}, "wavenumbers_cm-1": "328i 86 131 158 310 414 487 517 692", "to_the_nearest_spectators_Å": ["O1–H(l) 2.52", "O2–H(l) 2.78", "O3–H(l) 2.87"], "structure_Å": "O1 0.00 0.00 1.29; O2 1.08 0.79 1.74; O3 0.64 2.27 1.78; Rh(s) -0.08 0.20 -0.72; Rh(s) 2.32 1.04 -0.07; Rh(s) 0.30 2.84 -0.03; H(l) -0.28 -2.49 1.60; H(l) 3.71 0.26 2.46; H(l) 3.23 3.24 1.03"}}, "notes": ["On the clean face's lowest proposed path DFT found no saddle, as it only falls towards the products, so there is no top to compare.", "Where a top lies below the reactants or the products, the barrier is only the rise to the higher of those."], "doubts": ["Some of these results are doubtful; see the notes after them."], "notes_on_the_results": {"doubts": ["In rev-vdW-DF2 2 of 5 starts of O3* didn't stay as they were. The lowest of those became O2* + O*, 1.28 eV below the given state, which may be short-lived.", "On PET-MAD 41 of 56 starts of O3* broke up, so it may split where it reaches the slab, as most of those starts put it in a ready hole in the layer. Its state is only the lowest that stayed whole.", "In rev-vdW-DF2 3 of 5 starts of O3* on the clean face didn't stay as they were. The lowest of those became O2* + O*, 2.14 eV below the given state, which may be short-lived.", "On PET-MAD 97 of 112 starts of O3* on the clean face broke up, so it may split as it lands. Its state is only the lowest that stayed whole.", "In rev-vdW-DF2 1 of 4 starts of O2* on the clean face didn't stay as they were. The lowest of those became 2 O*, 1.84 eV below the given state, which may be short-lived.", "On PET-MAD 7 of 40 starts of O2* on the clean face broke up, so it may split as it lands. Its state is only the lowest that stayed whole."]}, "run_times": ["a search for a fragment's layers with the learned potential PET-MAD (152 atoms): 5,100 s on 16 vCPUs (AMD EPYC).", "anneals by molecular dynamics, and relaxations with a learned potential, and not DFT (96 atoms): 37 s on one shared H100.", "relaxations with a learned potential, and not DFT (96 atoms): 2 s on one shared H100.", "rev-vdW-DF2 relaxation of a slab in our DFT code, 5 runs (96 atoms): 154 to 557 s each on 16 vCPUs (AMD EPYC).", "rev-vdW-DF2 single point on a slab in our DFT code, with a search for lower electronic states, 4 runs (96 to 99 atoms): 27 to 1,360 s each on 16 vCPUs (AMD EPYC, Intel Xeon).", "a search for a fragment's poses with the learned potential PET-MAD (75 atoms): 1,243 s on 16 vCPUs (Intel Xeon).", "a search for a step's saddles with the learned potential PET-MAD, 2 runs (75 to 99 atoms): 1,829 to 1,900 s each on 16 vCPUs (AMD EPYC, Intel Xeon).", "a search for a fragment's poses among spectators with the learned potential PET-MAD (99 atoms): 902 s on 16 vCPUs (AMD EPYC).", "rev-vdW-DF2 search for a saddle and its ends in our DFT code, with the learned potential PET-MAD choosing the steps (99 atoms): 4,169 s on 16 vCPUs (Intel Xeon).", "r²SCAN+rVV10 single point on a slab in our DFT code, with a search for lower electronic states, 2 runs (96 to 99 atoms): 214 to 517 s each on 16 vCPUs (AMD EPYC, Intel Xeon).", "optB88-vdW single point on a slab in our DFT code, with a search for lower electronic states, 2 runs (96 to 99 atoms): 153 to 161 s each on 16 vCPUs (Intel Xeon).", "RPBE single point on a slab in our DFT code, with a search for lower electronic states, 2 runs (96 to 99 atoms): 70 to 71 s each on 16 vCPUs (AMD EPYC, Intel Xeon).", "rev-vdW-DF2 force constants of an adsorbate by finite differences in our DFT code (99 atoms): 1,077 s on 16 vCPUs (Intel Xeon)."]}